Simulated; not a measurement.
{"formula": "TlInCr2O8", "space_group": "P-3m1", "property": "spin–orbit splittings at the band edges", "method": {"name": "r²SCAN with spin–orbit coupling", "program": "dft", "known_error": "In our tests on 11 semiconductors with no atom heavier than tellurium, r²SCAN's split-off energies were typically 5% under the measured ones (in Carrier and Wei, arXiv:cond-mat/0403409), while its gaps are usually too narrow, and its spin splittings have had only one test against measurement (Sakano et al., arXiv:1205.3005)."}, "notes": ["The bands, and so the gap, were made self-consistent with spin–orbit coupling, with no atom moved.", "The crystal has an inversion, which with time reversal keeps every level twofold, so no band's spins are split.", "The remaining notes are on the crystal's structure and ground state.", "In a chromate or an alkali metal's vanadate, the gap in r²SCAN can be too wide, as four were by 15 to 23% in our tests."], "values": {"r²SCAN_gap_without_the_coupling_eV": 3.04, "r²SCAN_gap_with_the_coupling_eV": 3.04, "valence_top_at": "Γ", "conduction_bottom_at": "L", "valence_spin_splitting_meV": 0, "valence_spin_splitting_coefficient_α_eV_Å": 0, "conduction_spin_splitting_meV": 0, "conduction_spin_splitting_coefficient_α_eV_Å": 0}, "structure": {"cell": {"a": 5.599, "c": 7.5}, "sites": [["Tl", "1a", 0, 0, 0], ["In", "1b", 0, 0, 0.5], ["Cr", "2d", "1/3", "2/3", 0.2539], ["O", "2d", "1/3", "2/3", 0.0412], ["O", "6i", 0.1717, 0.8283, 0.3238]], "relaxed_in": "r²SCAN", "starting_structure": "a calculated one from the Alexandria database"}, "ground_state": {"method": "r²SCAN", "program": "dft", "energy_above_hull_meV_per_atom": 12, "magnetic_order": "none"}, "notes_on_the_results": {"notes": ["Without the coupling, neither edge is a threefold level that lies clear of the other bands, so no split-off energy is given.", "The remaining notes are on the crystal's structure and ground state.", "The crystal lies 12 meV per atom above another structure of this formula, one from our own calculations in space group C2/m."]}, "run_times": {"this_property": ["r²SCAN+SOC single point with band energies (12 atoms, 48 k-points, with a search for the band edges over many further k-points): 11 s on 16 vCPUs (Intel Xeon)."]}}